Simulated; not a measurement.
{"formula": "Cu2WO4", "space_group": "P-1", "property": "point defect", "of": {"defect": "Ta on W's site", "site": ["W", "2i", 0.4913, 0.072, 0.8201]}, "method": {"name": "r²SCAN supercell at one k-point, searched from several starting structures in PBEsol, relaxed in VASP, given its energies by single points in our DFT code, corrected for its size, and set against HSE06's band edges", "program": "VASP 6.6.1 for the supercells' structures, with our DFT code for their energies, our DFT code for the band edges and the permittivity, and pydefect 0.10.1 for the correction", "known_error": "Twenty-four acceptors' levels were 0.26 eV from measured ones on average, and mostly too deep, and localised holes were up to 0.8 eV too deep; formation energies were 0.5 eV off for Schottky and Frenkel pairs, nearly all in halides, and a like calculation of neutral oxygen vacancies was 0.8 eV off. All those tests but the oxygen vacancies' had VASP's energies for the supercells, and not our DFT code's. The cells weren't relaxed again in our DFT code, which would usually change the energies only slightly. A capture's relaxation and emission peak are more sensitive to that."}, "notes": ["Where Ta has a partly filled d or f shell, its levels are less sure, since r²SCAN misplaces such a shell.", "Only the nearest neighbours are listed, so longer bonds may be left out.", "The remaining notes are on the crystal's structure and ground state.", "r²SCAN binds monovalent Cu in oxides too weakly against divalent Cu and the metal, by about 0.1 eV for each Cu atom in our test against measurement. So it makes Cu₂O unstable against CuO and Cu, though the real one is stable.", "r²SCAN puts Cu's and Ag's filled d levels too high, so such a compound's gap is typically 0.8 to 1.5 eV too narrow, and can close."], "caution": "Some of these results are doubtful; see the notes after them.", "structure": {"cell": {"a": 5.861, "b": 7.89, "c": 8.142, "alpha": 110.19, "beta": 95.1, "gamma": 93}, "sites": [["Cu", "1a", 0, 0, 0], ["Cu", "1b", 0, 0, 0.5], ["Cu", "2i", 0.1283, 0.3617, 0.0481], ["Cu", "2i", 0.143, 0.2423, 0.3368], ["Cu", "2i", 0.2193, 0.7041, 0.4013], ["W", "2i", 0.3475, 0.638, 0.7747], ["W", "2i", 0.4913, 0.072, 0.8201], ["O", "2i", 0.1341, 0.6645, 0.6025], ["O", "2i", 0.1389, 0.5415, 0.8754], ["O", "2i", 0.2493, 0.0652, 0.6696], ["O", "2i", 0.2801, 0.8215, 0.2472], ["O", "2i", 0.2921, 0.9226, 0.9488], ["O", "2i", 0.4196, 0.2871, 0.0086], ["O", "2i", 0.4342, 0.1735, 0.2867], ["O", "2i", 0.489, 0.4536, 0.658]], "relaxed_in": "r²SCAN", "starting_structure": "a calculated one from the Materials Project"}, "values": {"host_band_gap_eV": 2.34, "stable_charges": [0, -1], "further_charges_may_be_stable": true, "transition_levels": [{"charges": "0/-1", "above_valence_band_eV": 0.53, "below_conduction_band_eV": 1.8, "kind": "hole localised at the defect"}], "formation_energy_with_fermi_level_at_valence_band_top_eV": {"0": 0.69, "-1": 1.22}, "formation_energy_with_fermi_level_in_mid_gap_eV": 0.05, "growth_for_these_energies": {"favours_the_defect": "most", "chemical_potentials_from_elements_at_0_K_eV": {"Ta": -6.99, "W": -4.63}, "in_equilibrium_with": ["the phases into which the crystal would decompose, in its place", "elemental Cu", "solid CuO from the Materials Project", "solid Ta₁₂WO₃₃ (structure by analogy)"]}, "unpaired_electrons": {"0": 1, "-1": 0}, "capture_of_a_carrier": {"charge_before": 0, "captures": "electron", "zero_phonon_line_eV": 1.8, "relaxation_energy_eV": 0.21, "mean_phonon_energy_meV": 62, "huang_rhys_factor": 3.3, "classical_barrier_to_nonradiative_capture_eV": 3.11, "emission_peak_if_radiative_eV": 1.6, "emission_width_at_300_K_eV": 0.29}}, "ground_state": {"method": "r²SCAN", "program": "our DFT code", "energy_above_hull_meV_per_atom": 54, "magnetic_order": "none"}, "notes_on_the_results": {"notes": ["Charges from +1 to −1 were calculated, in a supercell of 84 atoms whose images lie 10.1 Å apart. There, at one mean-value k-point, away from Γ, VASP relaxed seven defect structures with PBEsol, and then, with r²SCAN, the best at each charge that the defect held. A relaxation stops, often at its first step in the second functional, once it is predicted to gain under 4 meV more in the first or 8 meV in the second, and that gain is counted. One that runs out of steps may have up to 50 meV left. The size correction (after Kumagai and Oba) uses a static permittivity of 10.8 to 12.5 by axis. Of two sites it is on the one that is lowest at a charge of −1, by 0.05 eV in PBEsol. Its other charges were started only there, and on another site its levels may differ.", "Aligned by the mean electrostatic potential, HSE06's valence-band top lies 0.76 eV below r²SCAN's, and its conduction-band bottom 0.28 eV above r²SCAN's, whose gap is 1.29 eV with the supercell's settings. These values leave out spin–orbit coupling, which narrows the ground state's gap by 0.05 eV. Unless it is said below, a deep level stays put while those edges move, so its depth changes by that edge's shift.", "The formation energies and levels are from single points in our DFT code with r²SCAN, at the same k-point, on the structures that VASP relaxed: the perfect cell's and the defect's at a charge of −1, and also as the trapped hole distorts it. The elements' energies are our DFT code's too, as the chemical potentials are. The structures, the spins, the orbitals that decide which states count and the relaxation that follows a capture are VASP's. So are r²SCAN's own gap and band edges above.", "At the level (0/−1) the hole is localised on and around one Cu (one with 3 O neighbours). Its energy is taken from the orbital that it empties, in the distorted cell with that orbital filled, since r²SCAN would spread it out, and moves with the valence-band top from r²SCAN to HSE06. It isn't known whether the defect can turn positive, since no starting structure put a second hole into the first one's distortion.", "At a charge of −1, it has 5 O at 1.83 to 2.23 Å, where W had 5 O at 1.77 to 2.16 Å. At a charge of 0 the defect has the localised hole. 42% of its orbital is on one Cu, with 32% in all on two more Cu, up to 5.2 Å away. The first Cu's 3 bonds to O, of 1.85 to 2.21 Å, change by between −0.11 and +0.02 Å.", "These energies put the crystal 54 meV per atom above its competing phases of other formulas, so it is taken as level with them, which narrows the chemical potentials' range or fixes them.", "At a charge of 0 the defect can capture an electron from the conduction-band bottom, which frees 1.80 eV. The atoms then move, by 1.9 amu^½ Å in mass-weighted distance, and give 0.21 eV to phonons, so the emission peaks at 1.60 eV. Of that relaxation, 0.11 eV is the correction for the cell's size, mostly for the ions' polarisation beyond it. The motion and its forces are only those within the cell. By the forces that set off that motion, the phonons' mean energy is 62 meV, and so the Huang–Rhys factor is 3.3. That makes the band 0.27 eV wide at half its height in the cold, and 0.29 eV at 300 K. The two states' parabolas cross 3.1 eV up, which is the classical barrier to capture without light. Any error in HSE06's gap passes into these energies. Stiff modes rule the phonons' mean energy, so the Huang–Rhys factor is a lower bound. In our tests in GaN, this method's emission peaks were 0.15 to 0.9 eV too low.", "O₂ is taken as no richer than at 1000 K and 1 bar, and all else is at 0 K. With the Fermi level less than 1.12 eV below the conduction-band bottom its energy is below zero, so it would form until it had pushed the Fermi level back. No growth is in equilibrium with so unstable a crystal. Its own atoms' chemical potentials are on average 0.05 eV higher than those that are used, and one element's may be several times that, which would shift the formation energies, but not the levels.", "The remaining notes are on the crystal's structure and ground state.", "Learned potentials relaxed some other structures of this formula and put them higher, and DFT didn't calculate them, so one may still be lower."]}, "run_times": {"this_property": ["Our DFT code, r²SCAN single point (28 atoms, 36 k-points): 11 s on 16 vCPUs (AMD EPYC).", "Our DFT code, r²SCAN single point, 3 runs (84 atoms, 1 k-point): from 29 s to 41 s (both of those: charged cell) on 4 vCPUs (Intel Xeon), summing to 1.8 min.", "Our DFT code, HSE06 single point with band energies (28 atoms, 48 k-points, bands at 4 k-points): 4.4 min on 32 vCPUs (AMD EPYC).", "Our DFT code, r²SCAN single point with band energies (28 atoms, 60 k-points, bands at 4 k-points): 11 s on 16 vCPUs (AMD EPYC).", "Our DFT code, r²SCAN single point with band energies (28 atoms, 60 k-points, bands at 13 k-points): 63 s on 4 vCPUs (Intel Xeon).", "Our DFT code, r²SCAN DFPT Γ-point phonons, permittivity and Born charges with their ground state (28 atoms, 72 k-points, further k-points of its own for the field's response): 3.0 min on 16 vCPUs (AMD EPYC).", "pydefect, finite-size charge corrections, 15 runs: 2 to 5 s each on 4 vCPUs, summing to 47 s.", "Its runs, timed or not, include those on the perfect crystal, and any on an element, but not those behind its hull of competing phases."]}}